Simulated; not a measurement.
{"formula": "Ba2AuO3", "space_group": "Cmcm", "property": "spin–orbit splittings at the band edges", "method": {"name": "r²SCAN with spin–orbit coupling", "program": "dft", "known_error": "In our tests on 11 semiconductors with no atom heavier than tellurium, r²SCAN's split-off energies were typically 5% under the measured ones (in Carrier and Wei, arXiv:cond-mat/0403409), while its gaps are usually too narrow, and its spin splittings have had only one test against measurement (Sakano et al., arXiv:1205.3005)."}, "notes": ["The bands, and so the gap, were made self-consistent with spin–orbit coupling, with no atom moved.", "The crystal has an inversion, which with time reversal keeps every level twofold, so no band's spins are split.", "Coordinates of k are in the reciprocal axes of the conventional cell.", "The remaining notes are on the crystal's structure and ground state.", "In our tests on compounds of Rh, Ir, Pd, Pt or Au with oxygen or a halogen, the gap in r²SCAN was typically 30 to 50% narrower than HSE06's, which may itself be too wide."], "caution": "Some of these results are doubtful; see the notes after them.", "values": {"r²SCAN_gap_without_the_coupling_eV": 2.48, "r²SCAN_gap_with_the_coupling_eV": 2.4, "valence_top_at": "zone-boundary point k = (1, 0, 0)", "conduction_bottom_at": "near k = (1, 0, 0.42)", "valence_spin_splitting_meV": 0, "valence_spin_splitting_coefficient_α_eV_Å": 0, "conduction_spin_splitting_meV": 0, "conduction_spin_splitting_coefficient_α_eV_Å": 0}, "structure": {"cell": {"a": 13.078, "b": 5.909, "c": 11.496}, "sites": [["Ba", "8e", 0.3554, 0, 0], ["Ba", "8g", 0.1449, 0.0725, 0.25], ["Au", "4a", 0, 0, 0], ["Au", "4c", 0, 0.6187, 0.25], ["O", "8e", 0.1559, 0, 0], ["O", "8f", 0, 0.2635, 0.109], ["O", "8g", 0.1566, 0.6043, 0.25]], "relaxed_in": "r²SCAN", "starting_structure": "a guess, made by putting other elements into another crystal's structure, and relaxing or resizing it with learned potentials"}, "ground_state": {"method": "r²SCAN", "program": "dft", "energy_above_hull_meV_per_atom": 0, "magnetic_order": "none"}, "notes_on_the_results": {"notes": ["Without the coupling, the valence edge at the zone-boundary point k = (1, 0, 0) has three levels within 77 meV. With it, the second pair of levels there lies 90 meV lower than the first, and the third 144 meV lower. The closest fit to one threefold level has a split-off energy of 104 meV, with the reverse of the coupling's sign in p orbitals. That doesn't count as a value, since without the coupling another level lies only 137 meV beyond them, and may be among those pairs.", "Without the coupling, the conduction edge isn't a threefold level that lies clear of the other bands, so it gets no split-off energy."]}, "run_times": {"this_property": ["r²SCAN+SOC single point with band energies (24 atoms, 24 k-points, with a search for the band edges over many further k-points): 38 s on 16 vCPUs (AMD EPYC)."]}}